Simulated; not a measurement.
{"formula": "MgPdAgGa", "space_group": "F-43m", "property": "relaxed structure and formation energy", "method": {"name": "r²SCAN", "program": "dft", "known_error": "On alloys and other crystals with few anions or none in our tests, it missed measured formation enthalpies by 0.05 eV per atom and volumes by 1.5% on average. Its competing phases and elements may have used any of our builds. Put on one zero, their energies agreed within 0.13 meV per atom in nine of ten, but about one magnetic run in fifty ended in another state."}, "notes": ["A learned potential took the relaxation's first steps, and DFT finished it. No distortion of lower symmetry was looked for, except any that an order of spins or orbitals brings, so the crystal may be unstable against one.", "The hull is built from a list of measured and predicted phases of these elements, in the same method. Most of those were relaxed by a learned potential and then loosely by DFT, which in a few left the potential's cell as it was.", "In our tests the cohesive energies of 22 transition metals missed by 0.4 eV per atom on average, and a compound carries its elements' errors in proportion.", "The states at the Fermi level are averaged over about 0.1 eV.", "Our list of phases has no other structure of this formula, so none was compared."], "structure": {"cell": {"a": 6.327}, "sites": [["Mg", "4a", 0, 0, 0], ["Pd", "4c", 0.25, 0.25, 0.25], ["Ag", "4d", 0.75, 0.75, 0.75], ["Ga", "4b", 0.5, 0.5, 0.5]], "relaxed_in": "r²SCAN", "before_relaxation": {"source": "a calculated one from the Open Quantum Materials Database", "space_group": "F-43m", "cell": {"a": 6.393}, "sites": [["Mg", "4a", 0, 0, 0], ["Pd", "4c", 0.25, 0.25, 0.25], ["Ag", "4d", 0.75, 0.75, 0.75], ["Ga", "4b", 0.5, 0.5, 0.5]]}}, "values": {"formation_energy_eV_per_atom": -0.41, "energy_above_hull_meV_per_atom": 40, "cohesive_energy_eV_per_atom": 3.29, "band_gap_eV": 0.0, "states_at_fermi_level_per_eV_per_atom": 0.29, "unenhanced_sommerfeld_coefficient_mJ_per_K2_per_mol_of_atoms": 0.69, "density_g_per_cm3": 8.09, "volume_Å3_per_atom": 15.83, "magnetic_order": "none", "dimensions_of_bonding": 3, "is_polar": false, "nearest_neighbours_Å": {"Mg–Ag": 2.74, "Mg–Pd": 2.74, "Pd–Ga": 2.74}, "neighbours": {"Mg": "4 Pd at 2.74 Å, 4 Ag at 2.74 Å and 6 Ga at 3.16 Å", "Pd": "4 Ga at 2.74 Å, 4 Mg at 2.74 Å and 6 Ag at 3.16 Å", "Ag": "4 Mg at 2.74 Å, 4 Ga at 2.74 Å and 6 Pd at 3.16 Å", "Ga": "4 Pd at 2.74 Å, 4 Ag at 2.74 Å and 6 Mg at 3.16 Å"}, "lowest_mixture_of_other_formulas": [{"formula": "MgPdGa", "space_group": "Pnma", "share_of_atoms": 0.5, "formation_energy_eV_per_atom": -0.594, "structure_is_by_analogy": true}, {"formula": "MgAg3", "space_group": "Cmcm", "share_of_atoms": 0.333, "formation_energy_eV_per_atom": -0.13, "structure_is_by_analogy": true}, {"formula": "PdGa", "space_group": "P2_13", "share_of_atoms": 0.167, "formation_energy_eV_per_atom": -0.656, "structure_is_from": "the Materials Project"}], "energy_above_that_mixture_meV_per_atom": 40}, "notes_on_the_results": {"notes": ["The formation energy is relative to hcp Mg, fcc Pd (ferromagnetic in r²SCAN, unlike the real metal; the moments lower that metal by about 10 meV per Pd atom), fcc Ag and α-Ga.", "No lower state came from starting with parallel spins."]}, "run_times": {"relaxation_and_ground_state": ["The learned potential PET-MAD, first guess at the structure, which DFT may not use (4 atoms): 10 s on 4 vCPUs (AMD EPYC).", "r²SCAN single point, 4 runs (4 atoms): from 6 s (5×5×5 k-mesh, spin-polarised) to 7 s (8×8×8 k-mesh, spin-polarised, light settings) on 4 vCPUs (AMD EPYC), summing to 25 s.", "r²SCAN relaxation, 2 runs (4 atoms, 4 steps): 8 s (9×9×9 k-mesh) and 18 s (15×15×15 k-mesh) on 4 vCPUs (AMD EPYC).", "r²SCAN single point with band energies (4 atoms, 9×9×9 k-mesh, bands at 132 k-points): 9 s on 4 vCPUs (AMD EPYC).", "Together these used 4.7 vCPU-minutes."]}}